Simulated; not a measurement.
{"formula": "Ag2HgGeO4", "space_group": "Fmm2", "property": "dielectric response", "method": {"name": "r²SCAN perturbation theory, at 0 K", "program": "dft", "known_error": "In our tests against measurements, in r²SCAN, electronic permittivities were typically 5% off (81 crystals)."}, "notes": ["HSE06, or a U, can also open a gap in a crystal that is really a metal, and an insulator's response then doesn't apply to it.", "The remaining notes are on the crystal's structure and ground state.", "The ground state's two gaps alone don't show whether spin–orbit coupling has inverted the bands.", "r²SCAN puts Cu's and Ag's filled d levels too high, so such a compound's gap is typically 0.8 to 1.5 eV too narrow, and can close."], "structure": {"cell": {"a": 6.661, "b": 6.844, "c": 10.677}, "sites": [["Ag", "8b", 0.25, 0.25, 0], ["Hg", "4a", 0, 0, 0.2181], ["Ge", "4a", 0, 0, 0.7631], ["O", "8c", 0, 0.201, 0.658], ["O", "8d", 0.2179, 0, 0.8548]], "relaxed_in": "r²SCAN", "starting_structure": "a calculated one from the Alexandria database"}, "values": {"static_permittivity": null, "electronic_permittivity": null, "ionic_permittivity": null, "refractive_index": null, "principal_refractive_indices": null, "birefringence": null, "reflectance_below_the_gap": null, "electronic_polarisability_Å3_per_formula_unit": null, "static_permittivity_tensor": null, "electronic_permittivity_tensor": null, "born_charges_e": null, "infrared_active_frequencies_cm-1": null, "permittivity_that_each_adds": null, "other_optical_frequencies_cm-1": null, "highest_polar_longitudinal_frequency_cm-1": null}, "ground_state": {"method": "r²SCAN", "program": "dft", "energy_above_hull_meV_per_atom": 72, "magnetic_order": "none"}, "notes_on_the_results": {"notes": ["No permittivity is given. In r²SCAN the crystal has no gap, so it screens a steady field completely.", "The crystal has no gap in r²SCAN, and a separate run found one of 0.87 eV in HSE06. Band gap in HSE06, with spin–orbit coupling: 0.81 eV, against 0.87 eV without it. With it the least direct gap is 0.92 eV."]}}